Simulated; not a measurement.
{"formula": "CsTbCdSe3", "space_group": "Cmcm", "property": "dielectric response", "method": {"name": "r²SCAN perturbation theory for the field, and r²SCAN+rVV10 finite displacements for the vibrations, at 0 K", "program": "our DFT code", "known_error": "In our tests against measurements, in r²SCAN, electronic permittivities of main-group and closed-shell compounds were typically 4% too high (65 crystals), and static ones under 20 were 4% off (85, mostly measured at room temperature), but no tested crystal had 4f in the core without being an oxide."}, "notes": ["The indices and the reflectance, at normal incidence, hold well below the gap and above the vibrations, and the polarisability is by Clausius and Mossotti's relation. A single permittivity is a mean over directions, and the single index and the reflectance follow from the mean electronic permittivity. The principal indices are listed lowest first, and the birefringence is their spread.", "Tensors have x along a and y in the plane of a and b, and a Born tensor is that of the atom at its site's listed position, with a row for each direction of the field. An element's sites are numbered in the structure's order.", "The listed frequencies are harmonic, at Γ and transverse, with each degenerate set given once. Stability away from Γ wasn't calculated.", "The remaining notes are on the crystal's structure and ground state.", "Tb is calculated as trivalent, with its 4f electrons held in the core, so their moment and levels are left out. Its PAW file is pslibrary's, regenerated with an added f projector that was set by agreement with VASP.", "The gap in r²SCAN+rVV10 is usually too narrow, but the 4f levels that are left out, above all Pr's and Tb's, can really lie inside a wide gap, and make the real one narrower still."], "values": {"static_permittivity": 11.4, "electronic_permittivity": 5.14, "ionic_permittivity": 6.27, "refractive_index": 2.27, "principal_refractive_indices": [2.052, 2.356, 2.377], "birefringence": 0.325, "reflectance_below_the_gap": 0.15, "electronic_polarisability_Å3_per_formula_unit": 25.8, "static_permittivity_tensor": [[13.6, 0, 0], [0, 7.03, 0], [0, 0, 13.6]], "electronic_permittivity_tensor": [[5.55, 0, 0], [0, 4.21, 0], [0, 0, 5.65]], "born_charges_e": [{"site": "Cs", "mean": 1.41, "tensor": [[1.1, 0, 0], [0, 1.85, 0], [0, 0, 1.29]]}, {"site": "Tb", "mean": 3.58, "tensor": [[4.59, 0, 0], [0, 1.82, 0.26], [0, 0.34, 4.33]]}, {"site": "Cd", "mean": 1.58, "tensor": [[1.88, 0, 0], [0, 0.89, 0], [0, 0, 1.96]]}, {"site": "Se1", "mean": -2.24, "tensor": [[-2.23, 0, 0], [0, -1.24, 0], [0, 0, -3.25]]}, {"site": "Se2", "mean": -2.17, "tensor": [[-2.67, 0, 0], [0, -1.66, 0.07], [0, 0.19, -2.16]]}], "infrared_active_frequencies_cm-1": [37, 53, 55, 63, 71, 79, 91, 104, 113, 128, 144, 157, 166, 168, 200, 212], "permittivity_that_each_adds": [0.01, 0.08, 0.41, 0.21, 0.0, 0.44, 0.4, 0.0, 2.4, 1.72, 0.04, 0.12, 0.05, 0.2, 0.12, 0.07], "other_optical_frequencies_cm-1": [43, 43, 49, 50, 66, 75, 75, 113, 116, 117, 133, 145, 165, 167, 168, 183, 211], "highest_polar_longitudinal_frequency_cm-1": 220}, "structure": {"cell": {"a": 4.254, "b": 15.818, "c": 11.094}, "sites": [["Cs", "4c", 0, 0.257, 0.25], ["Tb", "4a", 0, 0, 0], ["Cd", "4c", 0, 0.5427, 0.25], ["Se", "4c", 0, 0.9405, 0.25], ["Se", "8f", 0, 0.3787, 0.5449]], "relaxed_in": "r²SCAN+rVV10", "starting_structure": "a measured one from the Crystallography Open Database"}, "ground_state": {"method": "r²SCAN+rVV10", "program": "our DFT code", "energy_above_hull_meV_per_atom": 0, "magnetic_order_without_4f_moments": "none"}, "notes_on_the_results": {"notes": ["Of the 6.27 that the ions add to the mean permittivity, 2.40 comes from the vibration at 113 cm⁻¹ (kinetic energy 55% Se and 44% Tb) and 1.72 from that at 128 cm⁻¹ (59% Se, 30% Tb and 11% Cd). The lowest vibration that adds 0.1 or more is at 55 cm⁻¹ (41% Cs, 30% Se and 27% Tb), and adds 0.41. The polar vibrations' mean frequency, weighted by what each adds and taken over inverse squares, is 100 cm⁻¹. That leaves out those under 55 cm⁻¹, which together add only 0.09.", "The lowest optical vibration's kinetic energy is 38% Cs, 33% Tb and 27% Se, and the highest one's 54% Se and 40% Cd.", "The structure's symmetry forbids piezoelectricity."]}, "run_times": {"this_property": ["Our DFT code, r²SCAN+rVV10 finite-difference Γ-point phonons with their ground state (12 atoms, 40 k-points): 3.6 min on 16 vCPUs (AMD EPYC).", "Our DFT code, r²SCAN DFPT permittivity and Born charges with their ground state (12 atoms, 40 k-points, 80-point k-mesh for the field's response in a reduced basis): 1.9 min on 16 vCPUs (AMD EPYC).", "Together these used 89 vCPU-minutes."]}}